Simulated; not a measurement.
{"material": "amorphous Ti₈₀Pb₂₀ oxide", "nominal_atomic_percent": {"O": 64.29, "Pb": 7.14, "Ti": 28.57}, "how_its_cells_were_made": "The learned potential PET-MAD-S 1.6 cooled 6 melts of about 98 atoms (starting temperature 3000 to 3600 K) at 66 to 80 K/ps, with its pressure corrected to DFT's, to 45% of their starting temperature, and then to 300 K in a few ps. VASP, in r²SCAN+rVV10 without spin, then relaxed each glass's atoms and volume at 0 K. Springs kept the hot anions from pairing. So fast a quench leaves more disorder than a real glass has, and the composition may really crystallise or unmix.", "cell": "Number 5 of 6. One cell's values scatter about the glass's.", "atoms_in_the_cell": {"O": 63, "Pb": 7, "Ti": 28}, "structure": {"method": "A learned potential's quench, last relaxed in r²SCAN+rVV10 by our DFT code.", "cubic_cell_side_angstrom": 10.78, "positions_angstrom": {"O": [[0.77, 3.27, 2.86], [3.05, 4.18, 7.98], [0.65, 5.6, 6.69], [2.88, 9.65, 10.16], [1.28, 1.12, 9.16], [10.18, 2.42, 4.74], [8.14, 6.3, 10.06], [8.08, 9.03, 10.75], [2.54, 7.58, 6.51], [1.86, 7.16, 9.24], [0.89, 9.35, 7.95], [2.62, 5.64, 2.92], [9.73, 10.05, 4.88], [2.76, 7.09, 0.92], [2.05, 2.13, 5.65], [9.89, 7.0, 8.38], [1.86, 8.96, 4.32], [9.37, 1.1, 1.63], [5.11, 8.39, 6.21], [8.05, 6.88, 2.21], [0.21, 4.72, 9.53], [2.1, 4.47, 0.51], [10.18, 0.88, 7.08], [3.1, 10.42, 6.42], [4.09, 1.64, 9.09], [0.62, 0.37, 3.25], [8.53, 3.6, 9.51], [4.34, 3.37, 1.52], [6.9, 2.18, 0.76], [4.63, 10.29, 4.46], [0.39, 7.24, 3.31], [1.59, 9.05, 1.87], [8.17, 3.34, 2.9], [6.7, 8.6, 3.69], [8.7, 4.89, 7.33], [0.13, 7.07, 0.46], [3.93, 7.71, 3.81], [9.0, 9.42, 7.98], [4.7, 0.64, 0.51], [4.78, 6.27, 7.77], [9.31, 0.62, 9.81], [7.26, 10.44, 2.15], [10.43, 7.86, 6.04], [2.37, 1.5, 0.91], [5.08, 1.69, 6.07], [9.5, 5.26, 4.59], [5.29, 5.63, 2.36], [5.93, 3.6, 9.65], [3.06, 1.53, 3.53], [5.69, 1.38, 3.04], [6.78, 7.93, 8.36], [4.43, 5.51, 10.38], [5.75, 8.01, 1.34], [6.04, 4.1, 7.3], [9.65, 8.99, 2.15], [7.97, 2.37, 6.5], [7.8, 1.11, 4.18], [6.86, 1.39, 8.76], [7.32, 10.18, 5.85], [0.09, 9.67, 10.47], [5.88, 6.09, 5.04], [8.02, 7.32, 6.12], [9.95, 5.03, 1.84]], "Pb": [[2.85, 5.39, 5.92], [1.0, 2.95, 7.57], [6.36, 3.4, 5.05], [5.71, 10.53, 7.48], [7.08, 4.73, 0.92], [0.42, 2.7, 0.53], [4.66, 7.79, 10.05]], "Ti": [[0.15, 9.43, 3.53], [7.33, 8.58, 1.8], [10.6, 10.77, 8.62], [7.68, 1.58, 2.26], [1.2, 1.91, 3.95], [1.56, 8.63, 0.14], [9.69, 6.08, 6.21], [2.26, 7.45, 2.84], [9.91, 6.86, 2.04], [3.64, 1.03, 5.32], [4.64, 4.66, 8.64], [3.64, 5.12, 1.41], [2.93, 0.73, 10.14], [6.09, 7.05, 6.69], [9.08, 1.21, 5.57], [8.83, 8.99, 6.21], [5.71, 1.84, 10.1], [0.95, 7.66, 7.53], [9.36, 10.39, 0.53], [3.36, 8.91, 5.41], [4.15, 1.66, 1.98], [7.39, 3.14, 8.14], [1.31, 5.86, 10.42], [5.59, 7.02, 3.49], [6.44, 10.48, 4.01], [9.27, 5.24, 9.05], [8.36, 8.0, 9.18], [9.8, 3.96, 3.38]]}}, "density": {"method": "The volume that VASP's r²SCAN+rVV10 gave after the learned potential's quench.", "known_error": "It was 4% from the measured density (root mean square) in 45 oxide glasses and dense films.", "g_per_cm3": 5.04}, "thermal_conductivity": {"method": "Calculated by the harmonic theory of Allen and Feldman, in r²SCAN+rVV10 without spin, by our plane-wave PAW DFT code. That relaxed the cell's atoms again at its volume, to 0.003 eV/Å, and found its force constants by perturbation theory, at 500 eV and Γ. They were interpolated to 4×4×4 wavevectors, with the long-ranged forces of the Born charges. A mode's diffusivity sums its couplings to the others by the heat flux, and we gave that sum's delta function a Gaussian's standard deviation of 1.1 meV, which is four spacings of the lower half of the modes. The modes have Bose–Einstein statistics, and the structure is frozen at every temperature. Anharmonicity, the long free paths of sound waves, any electrons' heat and a film's interfaces are left out.", "known_error": "It usually reads low, and it failed its check on films. For about 55 bulk oxide glasses at room temperature, it gave a median 0.8 of the measured value, and 0.65 to 1.1 for eight in ten. About a quarter of those were measured as diffusivities, which we multiplied by our own heat capacities. For 19 oxide and nitride films the median was 0.8 too, but that range was 0.5 to 1.6, and it predicted the changes between one laboratory's films no better than assuming none. In–Zn and In–Ga–Zn oxides read 0.45 to 0.75, and no oxide of Hf or Zr could be checked. Other temperatures are nearly unchecked, and the cold values can be much lower still, as Si₃N₄'s was at 100 K.", "at_300_k_w_per_m_k": 0.884, "along_x_y_and_z_at_300_k_w_per_m_k": [0.937, 0.867, 0.849], "by_temperature_w_per_m_k": {"100 K": 0.414, "150 K": 0.594, "200 K": 0.724, "250 K": 0.818, "300 K": 0.884, "400 K": 0.968, "500 K": 1.02, "600 K": 1.04}}, "dielectric_response": {"method": "Perturbation theory in r²SCAN+rVV10 by our DFT code, on a shifted 2×2×2 mesh, with the ions' part from the harmonic modes at Γ. One soft mode can dominate that part in a cell.", "known_error": "These weren't themselves checked against measurements. In 356 oxide cells both constants were a median 2% above those of a method in VASP, whose static constant erred by about 25% against measured oxides. That one was 1.6 to 1.8 times too high for five of nine films with much La or Zr, and only 0.4 to 0.6 of the four highest measured constants, those of Nb₂O₅, SrTa₂O₆, LaLuO₃ and a bismuth borate.", "electronic_dielectric_constant": 5.33, "static_dielectric_constant": 33.4, "mean_born_charges_e": {"O": -2.66, "Pb": 3.44, "Ti": 5.12}}, "run_times": ["r²SCAN+rVV10 relaxation, perturbation theory with a field and Allen–Feldman sums in our DFT code (98 atoms): 545 s on 16 vCPUs (AMD EPYC)."]}